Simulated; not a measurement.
{"formula": "Hf3ZrS8", "space_group": "R-3m", "property": "point defect", "of": {"defect": "Cl on S's site", "site": ["S", "6c", 0, 0, 0.2463]}, "method": {"name": "HSE06 supercell at one k-point, with the atoms held where r²SCAN+rVV10 left them after a search in PBEsol, and corrected for its size", "program": "VASP 6.6.1, with our DFT code for the band gap and the permittivities, and pydefect 0.10.1 for the correction"}, "notes": ["Only the nearest neighbours are listed, so longer bonds may be left out.", "A shallow level's depth isn't the hybrid's own, since the model takes its mass and permittivity from the study in r²SCAN.", "The remaining notes are on the crystal's structure and ground state.", "The gap in r²SCAN+rVV10 is typically 20 to 30% too narrow, by our tests."], "caution": "Some of these results are doubtful; see the notes after them.", "structure": {"cell": {"a": 7.289, "c": 18.011}, "sites": [["Hf", "9d", 0.5, 0, 0.5], ["Zr", "3b", 0, 0, 0.5], ["S", "6c", 0, 0, 0.2463], ["S", "18h", 0.1653, 0.8347, 0.0868]], "relaxed_in": "r²SCAN+rVV10", "starting_structure": "a calculated one from the Alexandria database"}, "values": {"host_band_gap_eV": 1.7, "stable_charges": [1, 0], "transition_levels": [{"charges": "+1/0", "above_valence_band_eV": 1.68, "below_conduction_band_eV": 0.02, "kind": "shallow donor"}]}, "ground_state": {"method": "r²SCAN+rVV10", "program": "our DFT code", "energy_above_hull_meV_per_atom": 8, "magnetic_order": "none"}, "notes_on_the_results": {"notes": ["Charges from +1 to −1 were calculated, in a supercell of 48 atoms whose images lie 10.3 Å apart. There, at one mean-value k-point, away from Γ, VASP relaxed ten defect structures with PBEsol, and then, with r²SCAN+rVV10, the best at each charge that the defect held. A relaxation stops, often at its first step in the second functional, once it is predicted to gain under 4 meV more in the first or 8 meV in the second, and that gain is counted. One that runs out of steps may have up to 50 meV left. The size correction (after Kumagai and Oba) uses a static permittivity of 5 to 38 by axis. Of two sites it is on the one that is lowest at a charge of +1, by 0.00 eV in PBEsol. Its other charges were started only there, and on another site its levels may differ.", "VASP then ran HSE06 on two of the defect's structures and on the perfect cell, with the atoms held. Those are the states that were stable in r²SCAN or might become so, and the hybrid hasn't tested any other charge. The valence-band top is the perfect cell's highest level, moved by r²SCAN's step from its k-point to the true top, and the gap of 1.7 eV is HSE06's by our DFT code. These values leave out spin–orbit coupling, which hardly changes the ground state's gap.", "As the Fermi level rises through the gap, the defect's charge goes from +1 to 0. (+1/0) is shallow: no deeper state of its electron was found, and a hydrogen-like model with a calculated band mass of 0.6 free-electron masses binds it by roughly 0.022 eV. No negative state was found to be stable in the gap.", "Counting from the valence-band top, the study from r²SCAN+rVV10's energies, in the same gap, has (+1/0) shallow, about 0.022 eV from the conduction-band bottom by a hydrogen-like model.", "At a charge of +1, it has 3 Hf at 2.69 Å, where S had 3 Hf at 2.55 Å.", "In HSE06 some of the charge is in a band at a charge of 0, so that state is left out.", "At a charge of −1 the extra electrons spread widely from each of the search's usual starting structures that settled in PBEsol, whose conduction band lies too low. So three distorted starting structures were relaxed again at a k-point where that band lies 0.27 eV higher. None gave a settled structure with those electrons localised in the gap. A DX centre isn't ruled out.", "These further numbers aren't settled. A state at a charge of 0 isn't counted, since some of the charge is in a band. If it is counted, then by HSE06's own states, at +1 and 0, (+1/0) lies 0.14 eV inside the conduction band. The energy of so spread an electron depends on the cell. At its one k-point, the perfect crystal's lowest empty level lies 0.35 eV above the conduction-band bottom, and the electron gains up to 0.12 eV by exchange with itself."], "on_the_method": {"known_error": "Twenty donors' levels were 0.13 eV from measured ones on average, but the eight deeper than 0.1 eV were 0.3 off and the worst 1.2."}}, "run_times": {"this_property": ["Our DFT code, r²SCAN single point, 2 runs (12 atoms): 9 s (50 k-points) and 12 s (5×5×5 k-mesh) on 4 vCPUs (AMD EPYC).", "Our DFT code, r²SCAN single point with band energies, 2 runs (12 atoms, 50 k-points): 11 s (bands at 11 k-points) and 16 s (bands at 33 k-points) on 4 vCPUs (AMD EPYC).", "Our DFT code, HSE06 single point with band energies (12 atoms, 4×4×4 k-mesh, bands at 1 k-point): 67 s on 16 vCPUs (AMD EPYC).", "Our DFT code, r²SCAN single point with band energies (12 atoms, 4×4×4 k-mesh, bands at 4 k-points): 7 s on 4 vCPUs (AMD EPYC).", "Our DFT code, r²SCAN DFPT Γ-point phonons, permittivity and Born charges with their ground state (12 atoms, 108 k-points, 6×6×6 k-mesh for the density and further k-points of its own for the field's response): 78 s on 16 vCPUs (AMD EPYC).", "pydefect, finite-size charge corrections, 10 runs: 2 to 3 s each on 4 vCPUs (AMD EPYC), summing to 28 s.", "Its runs, timed or not, include those on the perfect crystal, and the semilocal search for the defect's structures."]}}